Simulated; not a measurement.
{"formula": "MgCrP4O12", "space_group": "C2/c", "property": "orbital make-up of the electronic states", "method": {"name": "r²SCAN+U (U = 1 eV on Cr), with Löwdin's projections of the states", "program": "our DFT code", "known_error": "In our tests on eleven compounds of Cr to Ni, VASP's U, which acts on other orbitals than our DFT code's, gave the d states 1 to 9 points more of the valence edge, in one made the lowest empty state another band's, and moved the d states' centre up by up to 0.4 eV and the anion's p down by up to 0.6 in the five where those were compared, while another choice of orbitals often changes a share by 10 to 60% of itself."}, "notes": ["Our DFT code projects the states on free atoms' orbitals, made orthogonal by Löwdin's method, and our own script averages over energy, so counts and shares are approximate.", "A shell's centre is the mean energy of the middle 80% of its filled states, over all its element's atoms, and its marks are the means around their 10% and 90% points. Its count includes its share of the bonds, so a formally empty shell has one too.", "Energies are from the valence-band top, and states are counted down to −12 eV. A shell may have gaps between its marks, so its centre is a mean and needn't be a level. Weight in a distant band can pull a mark far out, and the centre too.", "The U lowers the filled states of the shell that it acts on and raises the empty ones, so these figures depend on its size.", "The shares of the highest filled and the lowest empty state are means over any states that are degenerate with them. Those within 0.3 eV can differ, since a flatter band nearby can outweigh that state.", "The rest of the states lies in shells that aren't named, such as most elements' outer s, or in no orbital, as between the atoms. Most metals' empty p shells aren't projected on, so their neighbours' counts and shares take in part of that weight.", "The remaining notes are on the crystal's structure and ground state.", "In our tests on oxides, the gap in r²SCAN with a U missed measured ones by 0.5 eV on average, and was about as often too wide as too narrow.", "r²SCAN+U can choose the wrong magnetic order, or give one to a crystal that really has none."], "caution": "Some of these results are doubtful; see the notes after them.", "values": {"filled_shells": {"Cr 3d": {"electrons_per_atom": 4.3, "centre_eV": -1.97, "lower_mark_eV": -6.6, "upper_mark_eV": -0.1}, "P 3p": {"electrons_per_atom": 0.9, "centre_eV": -8.25, "lower_mark_eV": -11.2, "upper_mark_eV": -5.0}, "O 2p": {"electrons_per_atom": 4.8, "centre_eV": -6.14, "lower_mark_eV": -9.2, "upper_mark_eV": -4.0}}, "shares_within_0.3_eV_of_the_valence_band_top_percent": {"Cr 3d": 78, "O 2p": 14, "P 3p": 1, "the rest": 7}, "shares_within_0.3_eV_of_the_conduction_band_bottom_percent": {"Cr 3d": 77, "O 2p": 8, "P 3p": 2, "the rest": 13}, "shares_of_the_highest_filled_state_percent": {"Cr 3d": 76, "O 2p": 15, "P 3p": 1, "the rest": 7}, "shares_of_the_lowest_empty_state_percent": {"Cr 3d": 78, "O 2p": 4, "P 3p": 3, "the rest": 15}, "other_spins_edge_below_the_valence_band_top_eV": 3.51, "other_spins_edge_above_the_conduction_band_bottom_eV": 1.27, "top_and_bottom_have_opposite_spins": false}, "structure": {"cell": {"a": 12.267, "b": 8.253, "c": 9.935, "beta": 119.89}, "sites": [["Mg", "4e", 0, 0.5523, 0.25], ["Cr", "4c", 0.25, 0.25, 0], ["P", "8f", 0.0083, 0.2385, 0.475], ["P", "8f", 0.1972, 0.0056, 0.6903], ["O", "8f", 0.0332, 0.3803, 0.4053], ["O", "8f", 0.0321, 0.2605, 0.9067], ["O", "8f", 0.0918, 0.1242, 0.1628], ["O", "8f", 0.1312, 0.1259, 0.5463], ["O", "8f", 0.2008, 0.424, 0.8283], ["O", "8f", 0.2364, 0.0858, 0.84]], "relaxed_in": "r²SCAN+U (U = 1 eV on Cr)", "starting_structure": "a calculated one from the Materials Project"}, "ground_state": {"method": "r²SCAN+U", "program": "our DFT code", "energy_above_hull_meV_per_atom": 35, "magnetic_order": "ferromagnetic", "kind_of_order_is_decided_in_this_method": false}, "notes_on_the_results": {"notes": ["What a shell has below the lowest energy that is counted, as in the 2s bands of N, O and F, is left out, so its count can be short. That limit may run through a band here, so the marks and centres of P 3p may depend on it.", "The remaining notes are on the crystal's structure and ground state.", "The magnetic order is undecided, since the lowest states are too close to rank with confidence.", "The electrons with a U may settle in several states, and this is the lowest that a search found in this cell."]}, "run_times": {"this_property": ["Our DFT code, r²SCAN+U single point with density of states (36 atoms, 4×4×4 k-mesh, 9×9×9 k-mesh for the density of states, spin-polarised): 3.4 min on 16 vCPUs (AMD EPYC)."]}}